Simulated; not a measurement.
{"step": "SiHSi* → SiH* + Si*", "face": "Rh(100)", "about": "Part of a network of reactions for the thermal atomic layer deposition of Rh on itself. The slab was cut from the crystal at rev-vdW-DF2's lattice (a = 3.811 Å), and is 7.6 Å thick, with its lowest 60% of atoms held. In rev-vdW-DF2 its surface energy is 14% above that of the lowest face that was tried, (111). In rev-vdW-DF2's tests of this slab with Cl, CO and an adatom, a finer k-mesh than the energies' moved an energy of adsorption by up to 0.01 eV (0.6%), a wider cell (where the site was the same) by 0.007 eV (0.4%), and more held layers by 0.02 eV (1.1%), where the percentages are of those energies' mean size.", "method": "Plane-wave PAW DFT in our DFT code. rev-vdW-DF2 made the structures and vibrations, from starts that learned potentials proposed, and r²SCAN+rVV10, optB88-vdW and RPBE are single points on those structures. optB88-vdW is close kin to rev-vdW-DF2, so their agreement shows little, and RPBE has no dispersion, so it binds large fragments too weakly. A star marks what is adsorbed. Each fragment is alone in its cell on a clean face, where a film that grows is crowded and rough. Energies are electronic, with no zero-point energy unless they say so. The slab is Rh80, with its lowest 48 atoms held, in a cell of 1.16 nm² by 25 Å, with a dipole correction. Its k-mesh is 2×2 shifted for structures and 3×3 for energies, which are extrapolated from a Gaussian smearing of 0.2 eV. Each energy had a search for lower electronic states. rev-vdW-DF2's also tested for a magnet, and the other methods have spin only where it found one. Wavenumbers are with the slab held still, so by the reduced mass the stretch of a bond to one of its atoms is too low, by up to about half where that atom is much the lighter. Reactants and products are each at their lowest found, and apart, from runs that aren't among those timed here. Atoms count as bonded within 1.22 times the sum of their covalent radii plus 0.1 Å, and hollows of different stacking aren't told apart.", "search": "The learned potential PET-MAD began 18 scans and 40 guesses with the bonds half made, and refined the lowest, which it also tried at 24 other places. Another learned potential climbed from 32 copies of the lowest tops. DFT tried 2 of the lowest paths, and a lower one may exist. Moves between sites and conformers are taken to be faster than the step. One calculator jumped between all these structures, which is the likely cause of any warning on its trajectory's energy.", "known_errors": ["Against 15 barriers of small molecules on Ru, Rh, Ir and NiAl, derived from measurements (three are those of functionals that match molecular beams, one of them RPBE), the mean absolute error was 0.41 eV (46% of the mean size) in rev-vdW-DF2, 0.50 (55%) in r²SCAN+rVV10, 0.35 (39%) in optB88-vdW and 0.16 (18%) in RPBE. On average rev-vdW-DF2 put the 7 from the gas 0.56 eV (77%) too low, the 5 splittings on the surface 0.29 eV (31%) too low and the 3 recombinations 0.28 eV (22%) too high. In rev-vdW-DF2, 29 differences between them of over 0.2 eV (0.87 on average) were 58% off, and 86% had the right sign. So rev-vdW-DF2 missed our pass mark (0.2 eV and 25%, with differences under 50% off and 85% right in sign). RPBE met it. Trends between faces are barely tested. No measured case had a halogen, a precursor or a large ligand, or was on Mo or a silicide.", "A random 162 steps were searched again on PET-MAD alone, about three times as hard and from another seed. In rev-vdW-DF2 its top was over 0.1 eV lower (about 14% of a typical barrier) in 24, and that much higher in 11. Only 10 of the lower ones were converged saddles that lead to the products, and those were at most 0.5 eV lower.", "As a test of the program alone, VASP made r²SCAN+rVV10 single points on the same structures for 1099 steps of smaller fragments without spin. Its barriers differed from our DFT code's by a mean 0.004 eV (0.6% of their mean size), and by at most 0.03."], "outcome": "The top is a saddle that was converged on DFT's forces, with a negative curvature along its mode. DFT relaxations from its two sides gave the structures before and after it. Those could stop at 0.05 eV/Å, so either may be a shelf and no true minimum.", "top_above_the_reactants_eV": {"rev-vdW-DF2": 1.02, "r²SCAN+rVV10": 1.15, "optB88-vdW": 0.95, "RPBE": 1.06, "range": "0.20 eV, 19% of their mean size (0.20 eV without RPBE)"}, "reaction_energy_eV": {"rev-vdW-DF2": -0.15, "r²SCAN+rVV10": -0.14, "optB88-vdW": -0.17, "RPBE": -0.13, "range": "0.04 eV, 27% of their mean size (0.03 eV without RPBE)", "signs": "agree"}, "rates": {"about": "By transition-state theory, at kT/h over the highest in free energy of the top and the two sides, with no tunnelling, diffusion or count of equivalent paths. Where two fragments meet, a constant is per site, and is to be multiplied by both coverages. The adsorbate's atoms vibrate harmonically on a rigid slab, with imaginary modes and those under 50 cm⁻¹ raised to that, which understates the entropy of what is loosely bound.", "°C": [200, 300, 400], "forward": {"rev-vdW-DF2_zero_point_change_to_the_top_eV": -0.02, "rev-vdW-DF2_prefactor_over_the_top_at_300_°C_per_s": "5.7e+12", "log10_rate_constant_per_s": {"rev-vdW-DF2": [2.1, 4.0, 5.3], "r²SCAN+rVV10": [0.7, 2.9, 4.4], "optB88-vdW": [2.8, 4.6, 5.8], "RPBE": [1.6, 3.6, 5.0], "range": [2.1, 1.7, 1.4], "range_without_RPBE": [2.1, 1.7, 1.4]}}, "backward": {"rev-vdW-DF2_zero_point_change_to_the_top_eV": -0.01, "rev-vdW-DF2_prefactor_over_the_top_at_300_°C_per_s": "5.0e+12", "log10_rate_constant_per_s": {"rev-vdW-DF2": [0.4, 2.5, 4.1], "r²SCAN+rVV10": [-0.9, 1.5, 3.2], "optB88-vdW": [0.9, 3.0, 4.4], "RPBE": [0.1, 2.3, 3.9], "range": [1.8, 1.5, 1.2], "range_without_RPBE": [1.8, 1.5, 1.2]}}}, "in_rev-vdW-DF2": {"apart": {"SiHSi*": "Si to 4 Rh (×2)", "SiH*": "Si to 4 Rh", "Si*": "Si to 4 Rh"}, "along_the_path": {"before": {"eV_against_the_top_on_the_structures_mesh": -1.02, "parting_Si1–Si2_Å": 2.89, "bonded": "Si to 4 Rh (×2)"}, "top": {"eV_against_the_top_on_the_structures_mesh": 0.0, "parting_Si1–Si2_Å": 4.09, "bonded": "Si to 4 Rh; Si to 2 Rh"}, "after": {"eV_against_the_top_on_the_structures_mesh": -1.16, "parting_Si1–Si2_Å": 5.39, "bonded": "Si to 4 Rh (×2)"}}, "at_the_top": {"bonds_to_the_slab_Å": {"Si1–Rh(s)": [2.34, 2.34, 2.34, 2.34], "Si2–Rh(s)": [2.23, 2.23]}, "own_bonds_Å": {"Si2–H3": 1.5}, "bader_charge_e": 1.6, "bader_charges_e": {"Si1": 0.75, "Si2": 1.46, "H3": -0.61}, "work_function_eV": {"clean": 5.37, "with_it": 5.1}, "d_band_centre_of_the_bonded_atoms_when_clean_eV": -1.69, "largest_move_of_a_slab_atom_Å": 0.11, "wavenumbers_cm-1": "129i 269 277 279 280 383 405 483 2077", "structure_Å": "Si1 0.00 0.00 1.34; Si2 0.00 -4.07 1.75; H3 0.00 -4.05 3.25; Rh(s) 1.39 1.38 0.07; Rh(s) 1.39 -1.40 0.09; Rh(s) -1.39 1.38 0.07; Rh(s) -1.39 -1.40 0.09; Rh(s) 1.42 -4.06 0.03; Rh(s) -1.42 -4.06 0.03"}}, "run_times": ["a search for a fragment's poses with the learned potential PET-MAD (83 atoms): 157 s on 16 vCPUs (Intel Xeon).", "a search for a step's saddles with the learned potential PET-MAD (83 atoms): 552 s on 16 vCPUs (AMD EPYC).", "rev-vdW-DF2 search for a saddle and its ends in our DFT code, with the learned potential PET-MAD choosing the steps (83 atoms): 666 s on 16 vCPUs (AMD EPYC).", "rev-vdW-DF2 relaxation of a slab in our DFT code (80 atoms): 67 s on 16 vCPUs (Intel Xeon).", "rev-vdW-DF2 single point on a slab in our DFT code, with a search for lower electronic states, 3 runs (80 to 83 atoms): 36 to 509 s each on 16 vCPUs (AMD EPYC).", "r²SCAN+rVV10 single point on a slab in our DFT code, with a search for lower electronic states, 2 runs (80 to 83 atoms): 157 to 190 s each on 16 vCPUs (AMD EPYC).", "optB88-vdW single point on a slab in our DFT code, with a search for lower electronic states, 2 runs (80 to 83 atoms): 129 to 156 s each on 16 vCPUs (Intel Xeon).", "RPBE single point on a slab in our DFT code, with a search for lower electronic states, 2 runs (80 to 83 atoms): 96 to 153 s each on 16 vCPUs (Intel Xeon).", "searches for saddles and their ends with a learned potential, and not DFT (83 atoms): 28 s on one shared H100.", "rev-vdW-DF2 force constants of an adsorbate by finite differences in our DFT code (83 atoms): 299 s on 16 vCPUs (AMD EPYC)."]}